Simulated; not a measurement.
{"material": "amorphous P₂Ti₂O₉ on GaN", "family": "amorphous insulators on GaN and silicon carbide", "design": {"channel": "GaN", "host": "Ti", "guest": "P", "share": 0.5, "nitrogen": 0}, "what": "one periodic stack of amorphous P₂Ti₂O₉ and GaN(0001), with two interfaces", "formula": "Ga120Ti18H18N120O90P18", "method": "Quenched from the melt with the learned potential PET-MAD, and partly relaxed in r²SCAN with the channel's inner planes held. The barriers use this stack's line-up, HSE06 edges for the channel, and dielectric-dependent PBE0 edges for the vibrating glass. The channel is two mirrored halves, whose backs are capped with hydrogen and face each other across a gap.", "check_against_measurements": {"summary": "Barriers for holes were compared with 18 photoemission values from three groups, mostly of simple oxides on GaN. A change of insulator within one group's values was 0.63 eV off, against 1.03 eV for predicting no change, but among the metal oxides alone it was hardly better than predicting no change. Barriers for electrons failed the same check (1.6 eV off, no better than no change), and oxynitrides, the interface's own dipole and the other properties are unchecked.", "properties": {"barrier for holes": {"bar": "missed, with an error in a change of 0.63 eV, where 0.5 was allowed and predicting no change gives 1.03", "least_change_taken_as_resolved": "0.65 eV"}}, "failed": {"barrier for electrons": "an error in a change of 1.63 eV, against a bar of 0.50 and 1.60 for predicting no change"}}, "known_limit": "Against 12 measured cases on GaN and SiC, ten of this method's conduction edges were within about 0.8 eV, as often high as low. MgO's was about 3 eV too low, and that of an oxide of Al and Ti 1.5 eV too high. So a change in the barrier for electrons between insulators was no better than predicting none.", "caveats": ["By our own rule, a cell is partly crystallised if its cations' strongest Bragg peak is over half a perfect crystal's. Glassy ones have 0.15 to 0.4 of it, and some lie between.", "The hybrid's gaps of these glasses can miss those of real films by about 2 eV either way. Silica's is 9.9 eV against a measured 8.9 (Afanas'ev and Stesmans, 2000), and MgO's barriers on GaN are 2.3 eV for holes and 0.1 for electrons, against a measured 1.2 and 2.8 (Supardan and colleagues, 2019)."], "against_photoemission": "This very pair wasn't compared. In the check's TiO₂ on GaN, the insulator's conduction edge over the channel's valence edge is 0.53 eV above one group's measured value, and the barrier for holes is 0.34 eV above one group's measured value. This design may miss by another amount.", "quench_ps": 13.8, "partly_crystallised": false, "strongest_bragg_peak_of_the_cations": 0.239, "barriers_ev": {"electrons": 1.639, "holes": 1.246}, "r2scan_gap_at_one_k_point_ev": 2.157, "largest_force_left_ev_angstrom": 0.086, "structure_from_learned_potential": {"lattice_angstrom": [[9.567, 5.524, 0.0], [-9.567, 5.524, 0.0], [0.0, 0.0, 47.421]], "sites_fractional": [["Ga", 0.0053, 0.5024, 0.5911], ["Ga", 0.1674, 0.8364, 0.5916], ["Ga", 0.0043, 0.0101, 0.5932], ["Ga", 0.1704, 0.3372, 0.5904], ["Ga", 0.3345, 0.6683, 0.5908], ["Ga", 0.3409, 0.1721, 0.5915], ["Ga", 0.5051, 0.5061, 0.5907], ["Ga", 0.6732, 0.8325, 0.5913], ["Ga", 0.5041, 0.008, 0.592], ["Ga", 0.67, 0.3375, 0.5889], ["Ga", 0.8318, 0.6665, 0.5911], ["Ga", 0.8342, 0.1707, 0.5896], ["N", 0.1683, 0.6715, 0.5775], ["N", 0.3344, 0.0017, 0.5783], ["N", 0.1736, 0.1704, 0.5782], ["N", 0.3368, 0.5025, 0.5776], ["N", 0.5053, 0.8386, 0.5802], ["N", 0.5033, 0.3389, 0.5772], ["N", 0.6703, 0.668, 0.5759], ["N", 0.8366, 0.0036, 0.5784], ["N", 0.6682, 0.17, 0.5765], ["N", 0.8384, 0.5036, 0.5778], ["N", 0.9992, 0.8384, 0.5802], ["N", 0.003, 0.336, 0.5774], ["Ga", 0.1667, 0.6673, 0.5367], ["Ga", 0.3335, 0.0003, 0.5371], ["Ga", 0.1678, 0.1669, 0.5371], ["Ga", 0.334, 0.5001, 0.5367], ["Ga", 0.5011, 0.8344, 0.5376], ["Ga", 0.4999, 0.3342, 0.5365], ["Ga", 0.667, 0.6665, 0.536], ["Ga", 0.8341, 0.0001, 0.5371], ["Ga", 0.6665, 0.1667, 0.5361], ["Ga", 0.8342, 0.5007, 0.5366], ["Ga", 0.9997, 0.8343, 0.5377], ["Ga", 0.0004, 0.3339, 0.5365], ["N", 0.0, 0.5, 0.5234], ["N", 0.1667, 0.8333, 0.5234], ["N", 0.0, 0.0, 0.5234], ["N", 0.1667, 0.3333, 0.5234], ["N", 0.3333, 0.6667, 0.5234], ["N", 0.3333, 0.1667, 0.5234], ["N", 0.5, 0.5, 0.5234], ["N", 0.6667, 0.8333, 0.5234], ["N", 0.5, 0.0, 0.5234], ["N", 0.6667, 0.3333, 0.5234], ["N", 0.8333, 0.6667, 0.5234], ["N", 0.8333, 0.1667, 0.5234], ["Ga", 0.0, 0.5, 0.4821], ["Ga", 0.1667, 0.8333, 0.4821], ["Ga", 0.0, 0.0, 0.4821], ["Ga", 0.1667, 0.3333, 0.4821], ["Ga", 0.3333, 0.6667, 0.4821], ["Ga", 0.3333, 0.1667, 0.4821], ["Ga", 0.5, 0.5, 0.4821], ["Ga", 0.6667, 0.8333, 0.4821], ["Ga", 0.5, 0.0, 0.4821], ["Ga", 0.6667, 0.3333, 0.4821], ["Ga", 0.8333, 0.6667, 0.4821], ["Ga", 0.8333, 0.1667, 0.4821], ["N", 0.1667, 0.6667, 0.4686], ["N", 0.3333, 1.0, 0.4686], ["N", 0.1667, 0.1667, 0.4686], ["N", 0.3333, 0.5, 0.4686], ["N", 0.5, 0.8333, 0.4686], ["N", 0.5, 0.3333, 0.4686], ["N", 0.6667, 0.6667, 0.4686], ["N", 0.8333, 1.0, 0.4686], ["N", 0.6667, 0.1667, 0.4686], ["N", 0.8333, 0.5, 0.4686], ["N", 0.0, 0.8333, 0.4686], ["N", 1.0, 0.3333, 0.4686], ["Ga", 0.1667, 0.6667, 0.4274], ["Ga", 0.3333, 1.0, 0.4274], ["Ga", 0.1667, 0.1667, 0.4274], ["Ga", 0.3333, 0.5, 0.4274], ["Ga", 0.5, 0.8333, 0.4274], ["Ga", 0.5, 0.3333, 0.4274], ["Ga", 0.6667, 0.6667, 0.4274], ["Ga", 0.8333, 1.0, 0.4274], ["Ga", 0.6667, 0.1667, 0.4274], ["Ga", 0.8333, 0.5, 0.4274], ["Ga", 0.0, 0.8333, 0.4274], ["Ga", 1.0, 0.3333, 0.4274], ["N", 0.0, 0.5, 0.4139], ["N", 0.1667, 0.8333, 0.4139], ["N", 0.0, 0.0, 0.4139], ["N", 0.1667, 0.3333, 0.4139], ["N", 0.3333, 0.6667, 0.4139], ["N", 0.3333, 0.1667, 0.4139], ["N", 0.5, 0.5, 0.4139], ["N", 0.6667, 0.8333, 0.4139], ["N", 0.5, 0.0, 0.4139], ["N", 0.6667, 0.3333, 0.4139], ["N", 0.8333, 0.6667, 0.4139], ["N", 0.8333, 0.1667, 0.4139], ["Ga", 0.0, 0.5, 0.3726], ["Ga", 0.1667, 0.8333, 0.3726], ["Ga", 0.0, 0.0, 0.3726], ["Ga", 0.1667, 0.3333, 0.3726], ["Ga", 0.3333, 0.6667, 0.3726], ["Ga", 0.3333, 0.1667, 0.3726], ["Ga", 0.5, 0.5, 0.3726], ["Ga", 0.6667, 0.8333, 0.3726], ["Ga", 0.5, 0.0, 0.3726], ["Ga", 0.6667, 0.3333, 0.3726], ["Ga", 0.8333, 0.6667, 0.3726], ["Ga", 0.8333, 0.1667, 0.3726], ["N", 0.1667, 0.6667, 0.3591], ["N", 0.3333, 1.0, 0.3591], ["N", 0.1667, 0.1667, 0.3591], ["N", 0.3333, 0.5, 0.3591], ["N", 0.5, 0.8333, 0.3591], ["N", 0.5, 0.3333, 0.3591], ["N", 0.6667, 0.6667, 0.3591], ["N", 0.8333, 1.0, 0.3591], ["N", 0.6667, 0.1667, 0.3591], ["N", 0.8333, 0.5, 0.3591], ["N", 0.0, 0.8333, 0.3591], ["N", 1.0, 0.3333, 0.3591], ["H", 0.3333, 1.0, 0.3376], ["H", 0.1667, 0.1667, 0.3376], ["H", 0.3333, 0.5, 0.3376], ["H", 0.5, 0.8333, 0.3376], ["H", 0.6667, 0.6667, 0.3376], ["H", 0.6667, 0.1667, 0.3376], ["H", 0.8333, 0.5, 0.3376], ["H", 0.0, 0.8333, 0.3376], ["H", 1.0, 0.3333, 0.3376], ["Ga", 0.9937, 0.4949, 0.9998], ["Ga", 0.1645, 0.8325, 0.0007], ["Ga", 0.0012, 0.9998, 0.0026], ["Ga", 0.1601, 0.3261, 0.0002], ["Ga", 0.3251, 0.6627, 0.0], ["Ga", 0.329, 0.1646, 0.9989], ["Ga", 0.495, 0.5026, 0.9991], ["Ga", 0.6657, 0.8291, 0.0026], ["Ga", 0.5101, 0.9996, 0.9961], ["Ga", 0.6697, 0.3375, 0.9989], ["Ga", 0.8346, 0.6684, 0.0025], ["Ga", 0.8168, 0.1537, 0.0004], ["N", 0.1591, 0.6618, 0.0138], ["N", 0.338, 0.0007, 0.0114], ["N", 0.168, 0.1668, 0.0154], ["N", 0.3257, 0.4968, 0.0129], ["N", 0.4956, 0.8289, 0.0129], ["N", 0.4985, 0.3351, 0.0106], ["N", 0.6633, 0.6608, 0.0148], ["N", 0.8322, 0.9962, 0.0145], ["N", 0.66, 0.171, 0.0144], ["N", 0.8322, 0.5001, 0.0142], ["N", 0.0027, 0.8351, 0.015], ["N", 0.9906, 0.3241, 0.0122], ["Ga", 0.1654, 0.6658, 0.0548], ["Ga", 0.3352, 0.0009, 0.0534], ["Ga", 0.1677, 0.1671, 0.0554], ["Ga", 0.3324, 0.4997, 0.0544], ["Ga", 0.4989, 0.8336, 0.0543], ["Ga", 0.5001, 0.3336, 0.0535], ["Ga", 0.666, 0.6653, 0.0553], ["Ga", 0.8336, 0.0, 0.0554], ["Ga", 0.6651, 0.1671, 0.0548], ["Ga", 0.8331, 0.4993, 0.0549], ["Ga", 0.001, 0.8338, 0.0556], ["Ga", 0.9986, 0.3319, 0.0541], ["N", 0.0, 0.5, 0.0683], ["N", 0.1667, 0.8333, 0.0683], ["N", 0.0, 0.0, 0.0683], ["N", 0.1667, 0.3333, 0.0683], ["N", 0.3333, 0.6667, 0.0683], ["N", 0.3333, 0.1667, 0.0683], ["N", 0.5, 0.5, 0.0683], ["N", 0.6667, 0.8333, 0.0683], ["N", 0.5, 0.0, 0.0683], ["N", 0.6667, 0.3333, 0.0683], ["N", 0.8333, 0.6667, 0.0683], ["N", 0.8333, 0.1667, 0.0683], ["Ga", 0.0, 0.5, 0.1095], ["Ga", 0.1667, 0.8333, 0.1095], ["Ga", 0.0, 0.0, 0.1095], ["Ga", 0.1667, 0.3333, 0.1095], ["Ga", 0.3333, 0.6667, 0.1095], ["Ga", 0.3333, 0.1667, 0.1095], ["Ga", 0.5, 0.5, 0.1095], ["Ga", 0.6667, 0.8333, 0.1095], ["Ga", 0.5, 0.0, 0.1095], ["Ga", 0.6667, 0.3333, 0.1095], ["Ga", 0.8333, 0.6667, 0.1095], ["Ga", 0.8333, 0.1667, 0.1095], ["N", 0.1667, 0.6667, 0.123], ["N", 0.3333, 1.0, 0.123], ["N", 0.1667, 0.1667, 0.123], ["N", 0.3333, 0.5, 0.123], ["N", 0.5, 0.8333, 0.123], ["N", 0.5, 0.3333, 0.123], ["N", 0.6667, 0.6667, 0.123], ["N", 0.8333, 1.0, 0.123], ["N", 0.6667, 0.1667, 0.123], ["N", 0.8333, 0.5, 0.123], ["N", 0.0, 0.8333, 0.123], ["N", 1.0, 0.3333, 0.123], ["Ga", 0.1667, 0.6667, 0.1643], ["Ga", 0.3333, 1.0, 0.1643], ["Ga", 0.1667, 0.1667, 0.1643], ["Ga", 0.3333, 0.5, 0.1643], ["Ga", 0.5, 0.8333, 0.1643], ["Ga", 0.5, 0.3333, 0.1643], ["Ga", 0.6667, 0.6667, 0.1643], ["Ga", 0.8333, 1.0, 0.1643], ["Ga", 0.6667, 0.1667, 0.1643], ["Ga", 0.8333, 0.5, 0.1643], ["Ga", 0.0, 0.8333, 0.1643], ["Ga", 1.0, 0.3333, 0.1643], ["N", 0.0, 0.5, 0.1778], ["N", 0.1667, 0.8333, 0.1778], ["N", 0.0, 0.0, 0.1778], ["N", 0.1667, 0.3333, 0.1778], ["N", 0.3333, 0.6667, 0.1778], ["N", 0.3333, 0.1667, 0.1778], ["N", 0.5, 0.5, 0.1778], ["N", 0.6667, 0.8333, 0.1778], ["N", 0.5, 0.0, 0.1778], ["N", 0.6667, 0.3333, 0.1778], ["N", 0.8333, 0.6667, 0.1778], ["N", 0.8333, 0.1667, 0.1778], ["Ga", 0.0, 0.5, 0.2191], ["Ga", 0.1667, 0.8333, 0.2191], ["Ga", 0.0, 0.0, 0.2191], ["Ga", 0.1667, 0.3333, 0.2191], ["Ga", 0.3333, 0.6667, 0.2191], ["Ga", 0.3333, 0.1667, 0.2191], ["Ga", 0.5, 0.5, 0.2191], ["Ga", 0.6667, 0.8333, 0.2191], ["Ga", 0.5, 0.0, 0.2191], ["Ga", 0.6667, 0.3333, 0.2191], ["Ga", 0.8333, 0.6667, 0.2191], ["Ga", 0.8333, 0.1667, 0.2191], ["N", 0.1667, 0.6667, 0.2326], ["N", 0.3333, 1.0, 0.2326], ["N", 0.1667, 0.1667, 0.2326], ["N", 0.3333, 0.5, 0.2326], ["N", 0.5, 0.8333, 0.2326], ["N", 0.5, 0.3333, 0.2326], ["N", 0.6667, 0.6667, 0.2326], ["N", 0.8333, 1.0, 0.2326], ["N", 0.6667, 0.1667, 0.2326], ["N", 0.8333, 0.5, 0.2326], ["N", 0.0, 0.8333, 0.2326], ["N", 1.0, 0.3333, 0.2326], ["H", 0.3333, 1.0, 0.2541], ["H", 0.1667, 0.1667, 0.2541], ["H", 0.3333, 0.5, 0.2541], ["H", 0.5, 0.8333, 0.2541], ["H", 0.6667, 0.6667, 0.2541], ["H", 0.6667, 0.1667, 0.2541], ["H", 0.8333, 0.5, 0.2541], ["H", 0.0, 0.8333, 0.2541], ["H", 1.0, 0.3333, 0.2541], ["O", 0.904, 0.5642, 0.8361], ["Ti", 0.9438, 0.0074, 0.9038], ["O", 0.6579, 0.33, 0.6287], ["O", 0.5005, 0.8571, 0.8233], ["P", 0.895, 0.9121, 0.8385], ["O", 0.1764, 0.8233, 0.9612], ["O", 0.7178, 0.8033, 0.6272], ["O", 0.5177, 0.7967, 0.7374], ["O", 0.829, 0.3233, 0.6688], ["O", 0.0361, 0.6682, 0.6672], ["O", 0.1056, 0.3731, 0.8235], ["O", 0.1834, 0.7497, 0.718], ["O", 0.509, 0.7438, 0.9264], ["P", 0.5385, 0.8904, 0.8546], ["P", 0.591, 0.7321, 0.7531], ["O", 0.2437, 0.5278, 0.7836], ["Ti", 0.8541, 0.5042, 0.6534], ["O", 0.6631, 0.6401, 0.9239], ["Ti", 0.774, 0.2139, 0.7635], ["O", 0.437, 0.9237, 0.9564], ["O", 0.7452, 0.585, 0.7875], ["Ti", 0.8518, 0.6896, 0.9289], ["O", 0.4766, 0.5415, 0.9609], ["O", 0.1527, 0.3334, 0.6291], ["O", 0.1786, 0.4716, 0.678], ["O", 0.1911, 0.2248, 0.6723], ["O", 0.5782, 0.7767, 0.8617], ["P", 0.2877, 0.8692, 0.8879], ["O", 0.6234, 0.0468, 0.9113], ["O", 0.165, 0.6238, 0.8242], ["P", 0.1292, 0.4729, 0.7587], ["P", 0.8404, 0.4083, 0.9416], ["P", 0.8361, 0.0104, 0.7483], ["O", 0.6655, 0.7936, 0.9645], ["O", 0.5538, 0.3246, 0.7235], ["O", 0.4034, 0.8452, 0.8728], ["O", 0.2922, 0.1682, 0.9602], ["O", 0.0172, 0.323, 0.7664], ["O", 0.4931, 0.4029, 0.7772], ["Ti", 0.7868, 0.3751, 0.8291], ["Ti", 0.138, 0.0852, 0.7554], ["P", 0.8151, 0.1786, 0.6596], ["O", 0.2143, 0.9194, 0.6802], ["O", 0.3555, 0.5699, 0.8302], ["O", 0.5147, 0.0626, 0.6296], ["Ti", 0.4819, 0.9437, 0.7475], ["O", 0.2829, 0.6662, 0.9613], ["P", 0.6716, 0.663, 0.6431], ["O", 0.9899, 0.8485, 0.8327], ["O", 0.7863, 0.3144, 0.732], ["O", 0.7061, 0.3548, 0.9599], ["O", 0.3332, 0.8463, 0.7666], ["O", 0.4181, 0.9658, 0.7115], ["O", 0.035, 0.0764, 0.6302], ["O", 0.8615, 0.9035, 0.8693], ["O", 0.792, 0.6191, 0.6308], ["Ti", 0.1827, 0.5989, 0.6556], ["O", 0.7692, 0.4907, 0.6862], ["O", 0.9962, 0.9552, 0.78], ["O", 0.2069, 0.4739, 0.7326], ["Ti", 0.2364, 0.3698, 0.7018], ["O", 0.1712, 0.841, 0.6305], ["O", 0.7665, 0.8232, 0.8193], ["O", 0.7832, 0.3046, 0.8623], ["O", 0.3261, 0.0135, 0.893], ["Ti", 0.1362, 0.7737, 0.7554], ["O", 0.9654, 0.1981, 0.6667], ["P", 0.5212, 0.1959, 0.6413], ["Ti", 0.6862, 0.3169, 0.7015], ["Ti", 0.9141, 0.7714, 0.7847], ["P", 0.1522, 0.1577, 0.9511], ["O", 0.6894, 0.0522, 0.9712], ["O", 0.5883, 0.1067, 0.7672], ["O", 0.1573, 0.7776, 0.8697], ["O", 0.0712, 0.5702, 0.7582], ["O", 0.125, 0.1418, 0.9195], ["O", 0.1703, 0.21, 0.7874], ["Ti", 0.065, 0.718, 0.8341], ["Ti", 0.775, 0.1773, 0.889], ["O", 0.3922, 0.1999, 0.6298], ["O", 0.5375, 0.2094, 0.6728], ["O", 0.5645, 0.5425, 0.8233], ["O", 0.15, 0.2896, 0.9618], ["O", 0.4133, 0.457, 0.7012], ["O", 0.537, 0.5453, 0.6286], ["P", 0.5723, 0.672, 0.9436], ["O", 0.5773, 0.6038, 0.7398], ["O", 0.7573, 0.8447, 0.7516], ["O", 0.2052, 0.9763, 0.7489], ["O", 0.9659, 0.0674, 0.8294], ["O", 0.9807, 0.8628, 0.6586], ["O", 0.6511, 0.038, 0.8589], ["O", 0.3203, 0.7683, 0.6751], ["O", 0.8662, 0.6968, 0.9652], ["P", 0.605, 0.4732, 0.8], ["O", 0.7032, 0.0672, 0.676], ["O", 0.8586, 0.527, 0.9214], ["O", 0.9646, 0.8479, 0.912], ["O", 0.2653, 0.7777, 0.9164], ["O", 0.8506, 0.0796, 0.778], ["O", 0.0775, 0.7622, 0.7952], ["O", 0.9989, 0.5032, 0.6301], ["P", 0.2169, 0.5247, 0.8168], ["O", 0.9691, 0.4654, 0.9612], ["Ti", 0.0259, 0.2053, 0.8015], ["P", 0.2904, 0.7984, 0.9492], ["P", 0.0902, 0.2053, 0.6488], ["O", 0.8233, 0.2956, 0.7996], ["O", 0.9571, 0.7402, 0.7503], ["P", 0.2891, 0.8495, 0.6968], ["O", 0.6714, 0.6679, 0.6736], ["O", 0.7428, 0.0557, 0.734], ["O", 0.2997, 0.6352, 0.6279], ["O", 0.5515, 0.7157, 0.784], ["O", 0.0285, 0.025, 0.9645], ["O", 0.9169, 0.1506, 0.8861], ["O", 0.8097, 0.1701, 0.6275], ["P", 0.0898, 0.8264, 0.6583], ["Ti", 0.6353, 0.9463, 0.938], ["O", 0.8042, 0.9679, 0.9264], ["Ti", 0.5544, 0.707, 0.8243], ["Ti", 0.4587, 0.3998, 0.7364], ["O", 0.6217, 0.3594, 0.8155], ["O", 0.8348, 0.2961, 0.9224], ["O", 0.9741, 0.0575, 0.7333], ["O", 0.2647, 0.2607, 0.7338]]}, "structure_after_r2scan": {"lattice_angstrom": [[9.567, 5.524, 0.0], [-9.567, 5.524, 0.0], [0.0, 0.0, 47.421]], "sites_fractional": [["Ga", 0.0046, 0.5025, 0.5911], ["Ga", 0.1661, 0.8351, 0.5925], ["Ga", 0.0037, 0.0064, 0.5926], ["Ga", 0.1676, 0.334, 0.5913], ["Ga", 0.3325, 0.6646, 0.5912], ["Ga", 0.34, 0.1706, 0.5914], ["Ga", 0.5042, 0.5039, 0.591], ["Ga", 0.6724, 0.831, 0.592], ["Ga", 0.5023, 0.0057, 0.5922], ["Ga", 0.6693, 0.3359, 0.5897], ["Ga", 0.8314, 0.6648, 0.5912], ["Ga", 0.8331, 0.1694, 0.5911], ["N", 0.1687, 0.6716, 0.5778], ["N", 0.3328, 0.9998, 0.5784], ["N", 0.1724, 0.169, 0.5783], ["N", 0.3348, 0.4982, 0.5778], ["N", 0.5037, 0.836, 0.5806], ["N", 0.5035, 0.3376, 0.5773], ["N", 0.6697, 0.6672, 0.5763], ["N", 0.8356, 0.0028, 0.5789], ["N", 0.6681, 0.1683, 0.5771], ["N", 0.8367, 0.5018, 0.5778], ["N", 0.9985, 0.8357, 0.5798], ["N", 0.0011, 0.3341, 0.5779], ["Ga", 0.1669, 0.6677, 0.5369], ["Ga", 0.3331, 0.9998, 0.5372], ["Ga", 0.1678, 0.1672, 0.5371], ["Ga", 0.3336, 0.4992, 0.5369], ["Ga", 0.5008, 0.834, 0.5379], ["Ga", 0.5002, 0.3342, 0.5366], ["Ga", 0.667, 0.6665, 0.5362], ["Ga", 0.8337, 0.0003, 0.5374], ["Ga", 0.6668, 0.1667, 0.5365], ["Ga", 0.8338, 0.5004, 0.5367], ["Ga", 0.9997, 0.8338, 0.5376], ["Ga", 0.0, 0.3334, 0.5369], ["N", 0.0, 0.5, 0.5234], ["N", 0.1667, 0.8333, 0.5234], ["N", 0.0, 0.0, 0.5234], ["N", 0.1667, 0.3333, 0.5234], ["N", 0.3333, 0.6667, 0.5234], ["N", 0.3333, 0.1667, 0.5234], ["N", 0.5, 0.5, 0.5234], ["N", 0.6667, 0.8333, 0.5234], ["N", 0.5, 0.0, 0.5234], ["N", 0.6667, 0.3333, 0.5234], ["N", 0.8333, 0.6667, 0.5234], ["N", 0.8333, 0.1667, 0.5234], ["Ga", 0.0, 0.5, 0.4821], ["Ga", 0.1667, 0.8333, 0.4821], ["Ga", 0.0, 0.0, 0.4821], ["Ga", 0.1667, 0.3333, 0.4821], ["Ga", 0.3333, 0.6667, 0.4821], ["Ga", 0.3333, 0.1667, 0.4821], ["Ga", 0.5, 0.5, 0.4821], ["Ga", 0.6667, 0.8333, 0.4821], ["Ga", 0.5, 0.0, 0.4821], ["Ga", 0.6667, 0.3333, 0.4821], ["Ga", 0.8333, 0.6667, 0.4821], ["Ga", 0.8333, 0.1667, 0.4821], ["N", 0.1667, 0.6667, 0.4686], ["N", 0.3333, 1.0, 0.4686], ["N", 0.1667, 0.1667, 0.4686], ["N", 0.3333, 0.5, 0.4686], ["N", 0.5, 0.8333, 0.4686], ["N", 0.5, 0.3333, 0.4686], ["N", 0.6667, 0.6667, 0.4686], ["N", 0.8333, 1.0, 0.4686], ["N", 0.6667, 0.1667, 0.4686], ["N", 0.8333, 0.5, 0.4686], ["N", 0.0, 0.8333, 0.4686], ["N", 1.0, 0.3333, 0.4686], ["Ga", 0.1667, 0.6667, 0.4274], ["Ga", 0.3333, 1.0, 0.4274], ["Ga", 0.1667, 0.1667, 0.4274], ["Ga", 0.3333, 0.5, 0.4274], ["Ga", 0.5, 0.8333, 0.4274], ["Ga", 0.5, 0.3333, 0.4274], ["Ga", 0.6667, 0.6667, 0.4274], ["Ga", 0.8333, 1.0, 0.4274], ["Ga", 0.6667, 0.1667, 0.4274], ["Ga", 0.8333, 0.5, 0.4274], ["Ga", 0.0, 0.8333, 0.4274], ["Ga", 1.0, 0.3333, 0.4274], ["N", 0.0, 0.5, 0.4139], ["N", 0.1667, 0.8333, 0.4139], ["N", 0.0, 0.0, 0.4139], ["N", 0.1667, 0.3333, 0.4139], ["N", 0.3333, 0.6667, 0.4139], ["N", 0.3333, 0.1667, 0.4139], ["N", 0.5, 0.5, 0.4139], ["N", 0.6667, 0.8333, 0.4139], ["N", 0.5, 0.0, 0.4139], ["N", 0.6667, 0.3333, 0.4139], ["N", 0.8333, 0.6667, 0.4139], ["N", 0.8333, 0.1667, 0.4139], ["Ga", 0.0, 0.5, 0.3726], ["Ga", 0.1667, 0.8333, 0.3726], ["Ga", 0.0, 0.0, 0.3726], ["Ga", 0.1667, 0.3333, 0.3726], ["Ga", 0.3333, 0.6667, 0.3726], ["Ga", 0.3333, 0.1667, 0.3726], ["Ga", 0.5, 0.5, 0.3726], ["Ga", 0.6667, 0.8333, 0.3726], ["Ga", 0.5, 0.0, 0.3726], ["Ga", 0.6667, 0.3333, 0.3726], ["Ga", 0.8333, 0.6667, 0.3726], ["Ga", 0.8333, 0.1667, 0.3726], ["N", 0.1667, 0.6667, 0.3591], ["N", 0.3333, 1.0, 0.3591], ["N", 0.1667, 0.1667, 0.3591], ["N", 0.3333, 0.5, 0.3591], ["N", 0.5, 0.8333, 0.3591], ["N", 0.5, 0.3333, 0.3591], ["N", 0.6667, 0.6667, 0.3591], ["N", 0.8333, 1.0, 0.3591], ["N", 0.6667, 0.1667, 0.3591], ["N", 0.8333, 0.5, 0.3591], ["N", 0.0, 0.8333, 0.3591], ["N", 1.0, 0.3333, 0.3591], ["H", 0.3333, 1.0, 0.3376], ["H", 0.1667, 0.1667, 0.3376], ["H", 0.3333, 0.5, 0.3376], ["H", 0.5, 0.8333, 0.3376], ["H", 0.6667, 0.6667, 0.3376], ["H", 0.6667, 0.1667, 0.3376], ["H", 0.8333, 0.5, 0.3376], ["H", 0.0, 0.8333, 0.3376], ["H", 1.0, 0.3333, 0.3376], ["Ga", 0.9953, 0.4955, 0.9995], ["Ga", 0.1658, 0.8325, 0.0005], ["Ga", 0.0016, 0.0013, 0.0026], ["Ga", 0.1621, 0.3271, 0.0001], ["Ga", 0.3267, 0.6634, 0.0002], ["Ga", 0.3303, 0.1648, 0.9992], ["Ga", 0.4979, 0.5052, 0.9991], ["Ga", 0.669, 0.8319, 0.0017], ["Ga", 0.5111, 0.0001, 0.9966], ["Ga", 0.6725, 0.3372, 0.9983], ["Ga", 0.8351, 0.6681, 0.0024], ["Ga", 0.8182, 0.1547, 0.0005], ["N", 0.1605, 0.6623, 0.0139], ["N", 0.3386, 0.0006, 0.0116], ["N", 0.1693, 0.1675, 0.0155], ["N", 0.3277, 0.4975, 0.0128], ["N", 0.498, 0.8294, 0.0127], ["N", 0.501, 0.3364, 0.0101], ["N", 0.6654, 0.6634, 0.0146], ["N", 0.8334, 0.9973, 0.0148], ["N", 0.6611, 0.1712, 0.0146], ["N", 0.8335, 0.4998, 0.0141], ["N", 0.0035, 0.8357, 0.0145], ["N", 0.9926, 0.325, 0.0121], ["Ga", 0.1653, 0.6658, 0.0547], ["Ga", 0.3352, 0.0007, 0.0535], ["Ga", 0.1676, 0.1672, 0.0555], ["Ga", 0.3325, 0.4997, 0.0544], ["Ga", 0.4994, 0.8335, 0.0542], ["Ga", 0.5007, 0.3338, 0.0533], ["Ga", 0.6662, 0.6659, 0.0552], ["Ga", 0.8335, 0.0, 0.0554], ["Ga", 0.6651, 0.1672, 0.0549], ["Ga", 0.8332, 0.4991, 0.0548], ["Ga", 0.0011, 0.8339, 0.0553], ["Ga", 0.9988, 0.3319, 0.054], ["N", 0.0, 0.5, 0.0683], ["N", 0.1667, 0.8333, 0.0683], ["N", 0.0, 0.0, 0.0683], ["N", 0.1667, 0.3333, 0.0683], ["N", 0.3333, 0.6667, 0.0683], ["N", 0.3333, 0.1667, 0.0683], ["N", 0.5, 0.5, 0.0683], ["N", 0.6667, 0.8333, 0.0683], ["N", 0.5, 0.0, 0.0683], ["N", 0.6667, 0.3333, 0.0683], ["N", 0.8333, 0.6667, 0.0683], ["N", 0.8333, 0.1667, 0.0683], ["Ga", 0.0, 0.5, 0.1095], ["Ga", 0.1667, 0.8333, 0.1095], ["Ga", 0.0, 0.0, 0.1095], ["Ga", 0.1667, 0.3333, 0.1095], ["Ga", 0.3333, 0.6667, 0.1095], ["Ga", 0.3333, 0.1667, 0.1095], ["Ga", 0.5, 0.5, 0.1095], ["Ga", 0.6667, 0.8333, 0.1095], ["Ga", 0.5, 0.0, 0.1095], ["Ga", 0.6667, 0.3333, 0.1095], ["Ga", 0.8333, 0.6667, 0.1095], ["Ga", 0.8333, 0.1667, 0.1095], ["N", 0.1667, 0.6667, 0.123], ["N", 0.3333, 1.0, 0.123], ["N", 0.1667, 0.1667, 0.123], ["N", 0.3333, 0.5, 0.123], ["N", 0.5, 0.8333, 0.123], ["N", 0.5, 0.3333, 0.123], ["N", 0.6667, 0.6667, 0.123], ["N", 0.8333, 1.0, 0.123], ["N", 0.6667, 0.1667, 0.123], ["N", 0.8333, 0.5, 0.123], ["N", 0.0, 0.8333, 0.123], ["N", 1.0, 0.3333, 0.123], ["Ga", 0.1667, 0.6667, 0.1643], ["Ga", 0.3333, 1.0, 0.1643], ["Ga", 0.1667, 0.1667, 0.1643], ["Ga", 0.3333, 0.5, 0.1643], ["Ga", 0.5, 0.8333, 0.1643], ["Ga", 0.5, 0.3333, 0.1643], ["Ga", 0.6667, 0.6667, 0.1643], ["Ga", 0.8333, 1.0, 0.1643], ["Ga", 0.6667, 0.1667, 0.1643], ["Ga", 0.8333, 0.5, 0.1643], ["Ga", 0.0, 0.8333, 0.1643], ["Ga", 1.0, 0.3333, 0.1643], ["N", 0.0, 0.5, 0.1778], ["N", 0.1667, 0.8333, 0.1778], ["N", 0.0, 0.0, 0.1778], ["N", 0.1667, 0.3333, 0.1778], ["N", 0.3333, 0.6667, 0.1778], ["N", 0.3333, 0.1667, 0.1778], ["N", 0.5, 0.5, 0.1778], ["N", 0.6667, 0.8333, 0.1778], ["N", 0.5, 0.0, 0.1778], ["N", 0.6667, 0.3333, 0.1778], ["N", 0.8333, 0.6667, 0.1778], ["N", 0.8333, 0.1667, 0.1778], ["Ga", 0.0, 0.5, 0.2191], ["Ga", 0.1667, 0.8333, 0.2191], ["Ga", 0.0, 0.0, 0.2191], ["Ga", 0.1667, 0.3333, 0.2191], ["Ga", 0.3333, 0.6667, 0.2191], ["Ga", 0.3333, 0.1667, 0.2191], ["Ga", 0.5, 0.5, 0.2191], ["Ga", 0.6667, 0.8333, 0.2191], ["Ga", 0.5, 0.0, 0.2191], ["Ga", 0.6667, 0.3333, 0.2191], ["Ga", 0.8333, 0.6667, 0.2191], ["Ga", 0.8333, 0.1667, 0.2191], ["N", 0.1667, 0.6667, 0.2326], ["N", 0.3333, 1.0, 0.2326], ["N", 0.1667, 0.1667, 0.2326], ["N", 0.3333, 0.5, 0.2326], ["N", 0.5, 0.8333, 0.2326], ["N", 0.5, 0.3333, 0.2326], ["N", 0.6667, 0.6667, 0.2326], ["N", 0.8333, 1.0, 0.2326], ["N", 0.6667, 0.1667, 0.2326], ["N", 0.8333, 0.5, 0.2326], ["N", 0.0, 0.8333, 0.2326], ["N", 1.0, 0.3333, 0.2326], ["H", 0.3333, 1.0, 0.2541], ["H", 0.1667, 0.1667, 0.2541], ["H", 0.3333, 0.5, 0.2541], ["H", 0.5, 0.8333, 0.2541], ["H", 0.6667, 0.6667, 0.2541], ["H", 0.6667, 0.1667, 0.2541], ["H", 0.8333, 0.5, 0.2541], ["H", 0.0, 0.8333, 0.2541], ["H", 1.0, 0.3333, 0.2541], ["O", 0.9196, 0.5285, 0.8355], ["Ti", 0.9514, 0.0091, 0.9024], ["O", 0.6587, 0.3243, 0.6294], ["O", 0.5188, 0.8334, 0.8257], ["P", 0.9041, 0.8857, 0.8382], ["O", 0.1757, 0.8196, 0.9611], ["O", 0.7114, 0.7999, 0.6284], ["O", 0.5287, 0.7643, 0.7364], ["O", 0.8767, 0.3436, 0.6683], ["O", 0.0417, 0.6626, 0.6688], ["O", 0.1116, 0.3493, 0.8231], ["O", 0.1991, 0.7298, 0.7171], ["O", 0.5164, 0.7529, 0.9269], ["P", 0.5502, 0.8538, 0.8573], ["P", 0.6, 0.7004, 0.753], ["O", 0.2542, 0.4989, 0.7832], ["Ti", 0.86, 0.5111, 0.6548], ["O", 0.6683, 0.6459, 0.923], ["Ti", 0.7849, 0.1848, 0.763], ["O", 0.4362, 0.9253, 0.9568], ["O", 0.7583, 0.5574, 0.7865], ["Ti", 0.8526, 0.682, 0.9284], ["O", 0.4881, 0.5547, 0.9613], ["O", 0.1258, 0.305, 0.6297], ["O", 0.187, 0.4525, 0.6778], ["O", 0.186, 0.2022, 0.6718], ["O", 0.5775, 0.7306, 0.8631], ["P", 0.2987, 0.8521, 0.8858], ["O", 0.6148, 0.0612, 0.913], ["O", 0.1844, 0.6049, 0.8233], ["P", 0.1411, 0.448, 0.7582], ["P", 0.8489, 0.4019, 0.9409], ["P", 0.8458, 0.9795, 0.7478], ["O", 0.6838, 0.8053, 0.9634], ["O", 0.5623, 0.2866, 0.724], ["O", 0.4139, 0.8167, 0.8747], ["O", 0.287, 0.1576, 0.9608], ["O", 0.0257, 0.2992, 0.7655], ["O", 0.5059, 0.371, 0.7769], ["Ti", 0.7984, 0.3389, 0.8295], ["Ti", 0.1479, 0.0592, 0.7551], ["P", 0.8278, 0.1897, 0.6609], ["O", 0.2327, 0.9089, 0.681], ["O", 0.3653, 0.5372, 0.8297], ["O", 0.5091, 0.0568, 0.6298], ["Ti", 0.4992, 0.916, 0.7462], ["O", 0.2874, 0.6675, 0.9616], ["P", 0.6709, 0.6589, 0.6435], ["O", 0.9906, 0.8127, 0.8328], ["O", 0.7954, 0.2867, 0.7315], ["O", 0.7143, 0.3426, 0.9594], ["O", 0.3504, 0.8191, 0.7656], ["O", 0.4365, 0.9413, 0.7103], ["O", 0.0319, 0.0499, 0.6308], ["O", 0.8779, 0.8887, 0.8693], ["O", 0.7963, 0.6229, 0.6312], ["Ti", 0.1785, 0.576, 0.6559], ["O", 0.7624, 0.4625, 0.686], ["O", 0.0064, 0.9269, 0.7793], ["O", 0.2213, 0.4492, 0.7324], ["Ti", 0.2495, 0.3506, 0.7012], ["O", 0.1596, 0.8422, 0.6314], ["O", 0.7705, 0.7988, 0.8207], ["O", 0.7785, 0.2661, 0.8632], ["O", 0.3394, 0.9986, 0.8869], ["Ti", 0.1559, 0.7526, 0.7551], ["O", 0.9507, 0.1601, 0.6681], ["P", 0.5177, 0.192, 0.6413], ["Ti", 0.6938, 0.2807, 0.7004], ["Ti", 0.9256, 0.7413, 0.7819], ["P", 0.1526, 0.1572, 0.9512], ["O", 0.6919, 0.0524, 0.9715], ["O", 0.6004, 0.0774, 0.7668], ["O", 0.1676, 0.7529, 0.8686], ["O", 0.0868, 0.5483, 0.7578], ["O", 0.1301, 0.1415, 0.9195], ["O", 0.1756, 0.1847, 0.7864], ["Ti", 0.0748, 0.6893, 0.8331], ["Ti", 0.7889, 0.1538, 0.8913], ["O", 0.3907, 0.1987, 0.6294], ["O", 0.5287, 0.2029, 0.6727], ["O", 0.5793, 0.5139, 0.8226], ["O", 0.1601, 0.2939, 0.9616], ["O", 0.4257, 0.4294, 0.7006], ["O", 0.5377, 0.5397, 0.629], ["P", 0.5841, 0.6828, 0.9433], ["O", 0.5886, 0.5719, 0.7402], ["O", 0.7677, 0.8141, 0.7517], ["O", 0.2224, 0.9543, 0.7502], ["O", 0.9792, 0.039, 0.8278], ["O", 0.9911, 0.8619, 0.6675], ["O", 0.6707, 0.9929, 0.865], ["O", 0.3258, 0.749, 0.6728], ["O", 0.8578, 0.6801, 0.9649], ["P", 0.6194, 0.4444, 0.7993], ["O", 0.708, 0.1134, 0.6811], ["O", 0.8593, 0.5169, 0.9207], ["O", 0.9672, 0.8502, 0.9154], ["O", 0.2693, 0.7761, 0.9166], ["O", 0.8606, 0.051, 0.7771], ["O", 0.0889, 0.7372, 0.7941], ["O", 0.0008, 0.5072, 0.6294], ["P", 0.2283, 0.4988, 0.8163], ["O", 0.9766, 0.4676, 0.9609], ["Ti", 0.0321, 0.1805, 0.8012], ["P", 0.2918, 0.7976, 0.9492], ["P", 0.0801, 0.1784, 0.6493], ["O", 0.8335, 0.2539, 0.8006], ["O", 0.9745, 0.7159, 0.7481], ["P", 0.3028, 0.8305, 0.6958], ["O", 0.6727, 0.6612, 0.674], ["O", 0.7499, 0.0221, 0.7334], ["O", 0.2894, 0.608, 0.6272], ["O", 0.5601, 0.6883, 0.7838], ["O", 0.0216, 0.0304, 0.9644], ["O", 0.947, 0.1528, 0.8821], ["O", 0.8, 0.1557, 0.6297], ["P", 0.096, 0.8235, 0.6613], ["Ti", 0.6326, 0.9566, 0.9374], ["O", 0.8021, 0.9923, 0.9209], ["Ti", 0.564, 0.6753, 0.8247], ["Ti", 0.4698, 0.3665, 0.7359], ["O", 0.6398, 0.3328, 0.8148], ["O", 0.8541, 0.2915, 0.9226], ["O", 0.9834, 0.0286, 0.7326], ["O", 0.276, 0.2349, 0.7331]]}, "definitions": "The barrier for holes is the channel's valence edge less the insulator's, and that for electrons is the insulator's conduction edge less the channel's. By our own rule, the glass's valence edge passes over one filled level for every 20 anions, which in oxides usually puts it 0.2 to 0.7 eV under the highest, and with nitrogen can put it further. Its conduction edge passes over up to as many empty levels that are spread over fewer than ten atoms.", "run_times": ["r²SCAN and HSE06 on the channel's crystal (4 atoms): 11 s on 16 vCPUs (Intel Xeon).", "melt, quench and vibrations of the glass with PET-MAD, 6 runs (104 atoms): 1,196 to 1,385 s each on 4 vCPUs (Intel Xeon).", "r²SCAN relaxation of the glass in the DFT code, 6 runs (104 atoms): 151 to 1,055 s each on 16 vCPUs (AMD EPYC, Intel Xeon).", "levels of the glass in the DFT code, once with HSE06 and twice with dielectric-dependent PBE0, 6 runs (104 atoms): 420 to 605 s each on 16 vCPUs (AMD EPYC, Intel Xeon).", "melt and quench of the insulator on the channel with PET-MAD, 10 runs (294 atoms): 1,261 to 2,112 s each on 16 vCPUs (AMD EPYC).", "r²SCAN relaxation of the stack in the DFT code, 10 runs (384 atoms): 366 to 934 s each on 16 vCPUs (AMD EPYC, Intel Xeon)."]}